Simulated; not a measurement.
{"formula": "BaPuO2", "space_group": "R-3m", "property": "electric field gradients and quadrupole couplings", "method": {"name": "r²SCAN+U (U = 1 eV on Pu)", "program": "dft", "known_error": "In our tests on 74 crystals, none a known magnet or with a U, 83 quadrupole couplings lay typically 10% from the measured ones, but small ones can be far off, and in four salts with nearly degenerate d orbitals Fe's Mössbauer splittings were mostly 1.6 to 3 times too large."}, "notes": ["The gradients are for atoms at rest. Vzz is the tensor's principal value of largest size. A coupling is the size of eQVzz/h, for the isotope's tabulated quadrupole moment Q (Stone, IAEA, INDC(NDS)-0833, 2021).", "Spin–orbit coupling is left out, which can move the gradients at and beside Pu. In our tests it moved some heavy elements' by next to nothing, and Bi's in Bi₂Se₃ by over half.", "The gradients are those of the magnetic state, whose order, uneven filling of the orbitals or slight distortion can give a site a gradient or an asymmetry that the structure's symmetry forbids. Where it makes a site's atoms differ, the largest is given. An NQR line leaves out the hyperfine field of that order, which would split it.", "The remaining notes are on the crystal's structure and ground state.", "The ground state's moments on plutonium are the spins alone, without the orbital moments that spin–orbit coupling brings. The real moments on plutonium, and their order, may be quite different, and in many such metals they vanish.", "r²SCAN+U can choose the wrong magnetic order, or give one to a crystal that really has none."], "caution": "Some of these results are doubtful; see the notes after them.", "values": {"sites": {"Ba": {"Vzz_1e21_V_per_m2": -11.8, "asymmetry": 0.03, "isotope": "137Ba", "quadrupole_coupling_size_MHz": 67.5, "highest_NQR_line_MHz": 33.8}, "Pu": {"Vzz_1e21_V_per_m2": null}, "O": {"Vzz_1e21_V_per_m2": 0.27, "asymmetry": 0.87, "Vzz_axis": "at right angles to c", "isotope": "17O", "quadrupole_coupling_size_MHz": 0.165, "highest_NQR_line_MHz": 0.045}}}, "structure": {"cell": {"a": 3.671, "c": 18.54}, "sites": [["Ba", "3a", 0, 0, 0], ["Pu", "3b", 0, 0, 0.5], ["O", "6c", 0, 0, 0.2311]], "relaxed_in": "r²SCAN+U (U = 1 eV on Pu)", "starting_structure": "a calculated one from the Alexandria database"}, "ground_state": {"method": "r²SCAN+U", "program": "dft", "energy_above_hull_meV_per_atom": 57, "magnetic_order": "antiferromagnetic"}, "notes_on_the_results": {"notes": ["In 10²¹ V/m², Vzz comes out as +36.6 (asymmetry 0.09) at Pu. That isn't given as a value, since the f shell may be partly filled, and this calculation can't be relied on for which of its orbitals are filled.", "By Löwdin's projections, O's p orbital along the axis of Vzz holds 1.62 electrons, and the two across it 1.63 each on average. These counts move charge from anions to cations, so they compare only between sites with like neighbours, and to about 0.03 electron. In our tests an imbalance of under 0.2 electron followed the gradient poorly.", "At Ba, a coarser mesh of k-points may change the gradient by up to a quarter, or by 0.04 × 10²¹ V/m² where it is small.", "Where the asymmetry is near 1, Vzz's sign and axis say little.", "The remaining notes are on the crystal's structure and ground state.", "An order of the f orbitals strains the crystal by up to 0.5%, which is averaged out in the structure that is given.", "The electrons with a U may settle in several states, and this is the lowest that a search found in this cell.", "The crystal comes out as a metal with its U, which suits insulators: a U favours moments, and an order of charges or orbitals that would open a gap can be missed."]}, "run_times": {"this_property": ["r²SCAN+U single point with electric field gradients, 2 runs (8 atoms, spin-polarised): 2.3 min (1,296 k-points) and 4.3 min (2,662 k-points) on 16 vCPUs (Intel Xeon).", "r²SCAN+U single point (8 atoms, 1,458 k-points, spin-polarised): 87 s on 16 vCPUs (AMD EPYC).", "Together these used 2.1 vCPU-hours."]}}